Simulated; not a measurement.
{"formula": "Ni2Rh5Pt", "space_group": "I4/mmm", "property": "Bader charges", "method": {"name": "r²SCAN, with Bader's analysis of the density", "program": "our DFT code", "known_error": "In our tests on over 100 crystals, our DFT code's and VASP's mean charges of an element differed by 0.01 e in the median, and by about 0.3 e at most, in perchlorates, where our DFT code's match a calculation with all the electrons."}, "notes": ["Sites are numbered by element in the order of the structure's list, and are given only where an element's atoms differ by 0.05 e or more.", "A Bader charge is not an oxidation state: in a salt it's usually smaller, and in an alloy it also counts how the atoms share the space.", "Our own script averages the atoms' charges, and gives any maximum of the density on a bond between two like atoms of a non-metal or metalloid to those atoms.", "Electrons between the atoms, as in an electride, count as an atom's unless the density has a maximum there.", "The values leave out spin–orbit coupling.", "The remaining notes are on the crystal's structure and ground state.", "r²SCAN can give a metal moments that are too large, or that the real one lacks, and can choose the wrong order."], "structure": {"cell": {"a": 5.312, "c": 7.563}, "sites": [["Ni", "4c", 0, 0.5, 0], ["Rh", "2a", 0, 0, 0], ["Rh", "8f", 0.25, 0.25, 0.25], ["Pt", "2b", 0, 0, 0.5]], "relaxed_in": "r²SCAN", "starting_structure": "a calculated one from the Alexandria database"}, "values": {"mean_charges_e": {"Ni": 0.33, "Rh": -0.05, "Pt": -0.42}, "charges_of_unlike_sites_e": {"Rh1": -0.09, "Rh2": -0.04}, "mean_basin_volumes_Å3": {"Ni": 10.2, "Rh": 14.1, "Pt": 16.0}}, "ground_state": {"method": "r²SCAN", "program": "our DFT code", "energy_above_hull_meV_per_atom": 34, "magnetic_order": "ferromagnetic"}, "run_times": {"this_property": ["Our DFT code, r²SCAN single point with Bader charges (8 atoms, 800 k-points, spin-polarised): 70 s on 4 vCPUs (Intel Xeon)."]}}